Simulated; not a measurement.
{"formula": "Ba3MnTi2O9", "space_group": "P6_3mc", "property": "refractive index and optical absorption", "method": {"name": "r²SCAN+U by independent particles, moved to HSE06's gap, without excitons, local fields, phonons or spin–orbit coupling", "program": "dft", "known_error": "We have no test on magnets, and in our tests on 54 other crystals with direct gaps over 1.2 eV, it missed the refractive index measured below the gap by 3% on average."}, "notes": ["In a magnet one shift for all transitions is crude, and those within an ion's own shell, which colour many such crystals, are missing.", "The onsets share the error of HSE06's gap. In our tests on 44 magnetic insulators of 3d metals, HSE06 missed the measured gap, mostly an edge of absorption, by 0.7 eV on average, and was usually too wide.", "The remaining notes are on the crystal's structure and ground state.", "In our tests on oxides, the gap in r²SCAN with a U missed measured ones by 0.5 eV on average, and was about as often too wide as too narrow.", "r²SCAN+U can choose the wrong magnetic order, or give one to a crystal that really has none."], "caution": "Some of these results are doubtful; see the notes after them.", "structure": {"cell": {"a": 5.696, "c": 13.942}, "sites": [["Ba", "2a", 0, 0, 0], ["Ba", "2b", "1/3", "2/3", 0.1533], ["Ba", "2b", "1/3", "2/3", 0.8403], ["Mn", "2b", "1/3", "2/3", 0.5918], ["Ti", "2a", 0, 0, 0.2439], ["Ti", "2b", "1/3", "2/3", 0.4009], ["O", "6c", 0.1661, 0.8339, 0.3345], ["O", "6c", 0.1662, 0.8338, 0.6725], ["O", "6c", 0.48, 0.52, 0.5068]], "relaxed_in": "r²SCAN+U (U = 1.7 eV on Mn and 1.4 eV on Ti)", "starting_structure": "a calculated one from the Open Quantum Materials Database"}, "values": {"refractive_index_at_long_wavelengths": 2.22, "electronic_permittivity": 4.91, "refractive_index_at_589_nm": 2.3, "refractive_index_at_589_nm_by_polarisation": {"across c": 2.29, "along c": 2.31}, "birefringence_at_long_wavelengths": 0.012, "birefringence_at_589_nm": 0.016, "abbe_number": 20, "onset_of_direct_absorption_at_1_per_μm_eV": 3.89, "onset_above_band_gap_eV": 0.22, "onset_of_direct_absorption_at_10_per_μm_eV": 4.17, "direct_absorption_at_589_nm_per_μm": 0, "efficiency_of_an_ideal_solar_cell_0.5_μm_thick_by_direct_absorption_percent": 0.1}, "ground_state": {"method": "r²SCAN+U", "program": "dft", "energy_above_hull_meV_per_atom": 2, "magnetic_order": "antiferromagnetic"}, "notes_on_the_results": {"notes": ["Every transition is moved up by 1.15 eV, which makes the least direct gap 3.77 eV, as in HSE06. The band gap in HSE06 is 3.68 eV, and without phonons nothing is absorbed between the two.", "The transition across r²SCAN+U's least direct gap is forbidden or nearly so: its Kane energy 2|p|²/m is under 0.01 eV. The first transition at that point whose mean Kane energy is 1 eV or more lies 1.35 eV higher.", "Some polarisation reaches 1 per μm at 3.87 eV, and at 3.95 eV all of them do, a spread of 0.09 eV. By axis, it is first reached at 3.95 eV across c and 3.87 eV along c.", "Up to 11 eV, the mean ε₂, smoothed, has peaks of 7.0 at 5.9 eV, 3.8 at 8.4 eV and 4.6 at 10.2 eV.", "The order of its spins splits polarisations that the given structure makes alike, so the spread of the onsets is unsure, and the birefringence may owe something to that order."]}, "run_times": {"this_property": ["HSE06 single point with band energies (60 atoms, 8 k-points, bands at 6 k-points, spin-polarised): 4.8 min on 32 vCPUs (AMD EPYC).", "r²SCAN+U single point with independent-particle optics (60 atoms, 72 k-points, 291 empty bands, spin-polarised): 2.1 h on 32 vCPUs (AMD EPYC).", "r²SCAN+U single point with independent-particle optics (60 atoms, 72 k-points, 1 k-point for the optics, 211 empty bands, spin-polarised): 11 min on 16 vCPUs (AMD EPYC).", "Together these used 74 vCPU-hours."]}}